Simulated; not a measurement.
{"formula": "Ba2CoInO5", "space_group": "P2_1", "property": "relaxed structure and formation energy", "method": {"name": "r²SCAN+U (U = 2.3 eV on Co)", "program": "dft", "known_error": "On oxides and halides with a U in our tests, it missed measured formation enthalpies by 0.03 eV per atom and volumes by 1% on average. Its competing phases and elements may have used any of our builds. Put on one zero, their energies agreed within 0.13 meV per atom in nine of ten, but about one magnetic run in fifty ended in another state."}, "notes": ["A learned potential took the relaxation's first steps, and DFT finished it. No distortion of lower symmetry was looked for, except any that an order of spins or orbitals brings, so the crystal may be unstable against one.", "The hull is built from a list of measured and predicted phases of these elements, in the same method. Most of those were relaxed by a learned potential and then loosely by DFT, which in a few left the potential's cell as it was.", "The energies of the metals with a U, and of O₂, F₂ and Cl₂, each have a shift that is fitted to measured formation enthalpies.", "A label such as Ba1 counts that element's sites, in the structure's order.", "The formation energy is relative to bcc Ba, Co's fitted energy, tetragonal In and O₂'s fitted energy.", "Its gap is called direct or indirect in the zone of the magnetic cell, which is twice as large as the crystal's primitive cell and folds its bands.", "In our tests on oxides, the gap in r²SCAN with a U missed measured ones by 0.5 eV on average, and was about as often too wide as too narrow.", "r²SCAN+U can choose the wrong magnetic order, or give one to a crystal that really has none.", "With a U, an order of the d orbitals can distort a crystal far more than it really does."], "caution": "Some of these results are doubtful; see the notes after them.", "structure": {"cell": {"a": 3.455, "b": 10.867, "c": 7.762, "beta": 102.8}, "sites": [["Ba", "2a", 0.1114, 0, 0.2306], ["Ba", "2a", 0.1374, 0.3656, 0.2706], ["Co", "2a", 0.4319, 0.2361, 0.896], ["In", "2a", 0.2123, 0.6589, 0.4162], ["O", "2a", 0.0563, 0.6568, 0.111], ["O", "2a", 0.2873, 0.0305, 0.583], ["O", "2a", 0.3266, 0.2898, 0.6458], ["O", "2a", 0.3484, 0.6785, 0.6932], ["O", "2a", 0.4927, 0.8819, 0.0026]], "relaxed_in": "r²SCAN+U (U = 2.3 eV on Co)", "before_relaxation": {"source": "a calculated one from the Alexandria database", "space_group": "Cmc2_1", "cell": {"a": 3.521, "b": 15.367, "c": 10.963}, "sites": [["Ba", "4a", 0, 0.1174, 0], ["Ba", "4a", 0, 0.1344, 0.3633], ["Co", "4a", 0, 0.4457, 0.2385], ["In", "4a", 0, 0.2069, 0.6575], ["O", "4a", 0, 0.0559, 0.6591], ["O", "4a", 0, 0.2931, 0.028], ["O", "4a", 0, 0.3224, 0.291], ["O", "4a", 0, 0.3449, 0.677], ["O", "4a", 0, 0.4979, 0.3815]]}}, "values": {"formation_energy_eV_per_atom": -2.176, "energy_above_hull_meV_per_atom": 95, "band_gap_eV": 2.05, "gap_is_direct": true, "least_direct_gap_eV": 2.05, "density_g_per_cm3": 6.18, "volume_Å3_per_atom": 15.79, "magnetic_order": "antiferromagnetic", "kind_of_order_is_decided_in_this_method": true, "net_moment_μB_per_formula_unit": 0.0, "dimensions_of_bonding": 3, "is_polar": true, "nearest_neighbours_Å": {"Co–O": 1.76, "In–O": 2.11, "Ba–O": 2.65}, "neighbours": {"Ba1": "8 O at 2.65 to 3.10 Å", "Ba2": "8 O (7 at 2.67 to 2.96 and 1 at 3.39 Å) and 1 In at 3.37 Å [1 more O at 3.67 Å]", "Co": "4 O (1 at 1.76, 1 at 1.88 and 2 at 1.98 Å) [CoO₄, with angles of 94 to 127°]", "In": "6 O at 2.11 to 2.31 Å [InO₆ octahedron, angles 78 to 102°]", "O1": "2 Co at 1.88 and 1.98 Å (127° apart), 1 In at 2.31 Å and 2 Ba at 3.10 and 3.39 Å", "O2": "2 In at 2.22 Å (102° apart) and 3 Ba (1 at 2.69, 1 at 2.72 and 1 at 2.73 Å)", "O3": "1 Co at 1.98 Å, 2 In at 2.27 and 2.31 Å and 3 Ba (1 at 2.96 and 2 at 3.01 Å)", "O4": "1 In at 2.11 Å and 4 Ba (1 at 2.65, 2 at 2.67 and 1 at 2.69 Å)", "O5": "1 Co at 1.76 Å and 4 Ba at 2.69 to 2.77 Å"}, "shortest_distances_of_other_pairs_Å": {"Co–In": 3.02, "Ba–Co": 3.45, "Ba–Ba": 3.45, "Co–Co": 3.45, "In–In": 3.45}, "lowest_mixture_of_other_formulas": [{"formula": "Ba6Co5O13", "space_group": "C2", "share_of_atoms": 0.444, "formation_energy_eV_per_atom": -2.142, "structure_is_from": "our own calculations"}, {"formula": "BaIn2O4", "space_group": "P2_1/m", "share_of_atoms": 0.324, "formation_energy_eV_per_atom": -2.255, "structure_is_from": "OQMD"}, {"formula": "Ba2CoO4", "space_group": "P2_1/c", "share_of_atoms": 0.13, "formation_energy_eV_per_atom": -2.26, "structure_is_from": "the Materials Project"}, {"formula": "Ba3In2O6", "space_group": "I4/mmm", "share_of_atoms": 0.102, "formation_energy_eV_per_atom": -2.494, "structure_is_from": "the Materials Project"}], "energy_above_that_mixture_meV_per_atom": 54}, "notes_on_the_results": {"notes": ["The crystal's relaxation began in space group Cmc2_1 with 18 atoms in the primitive cell, and didn't keep that symmetry.", "Through its 8 O, Ba1 shares faces with 3 Ba, edges with 3 Ba, 2 Co and 3 In, and corners with 4 Ba, 2 Co and 3 In. Through its 8 O, Ba2 shares faces with 3 Ba and 1 In, edges with 3 Ba and 2 In, and corners with 4 Ba, 5 Co and 2 In. Through its 4 O, Co shares edges with 2 Ba and 2 In, and corners with 7 Ba and 2 Co (Co–O–Co 127°). Through its 6 O, In shares a face with 1 Ba, edges with 5 Ba, 2 Co and 2 In, and corners with 5 Ba.", "The crystal lies 95 meV per atom above another structure of this formula, one from our own calculations in space group Imma. That structure has a formation energy of −2.271 eV per atom and 15.7 Å³ per atom, and is listed with 18 atoms in its primitive cell. On its own mesh of k-points, that structure's gap is 1.8 eV in r²SCAN+U (a full calculation may find another magnetic order, and a gap that differs by about 1 eV).", "Occupations of the d shells' natural orbitals, out of 1 for each spin, with U = 2.3 eV on Co: Co, majority 1.00 × 2, 0.99 × 3 and minority 1.00, 0.37, 0.29, 0.22, 0.18.", "The electrons with a U may settle in several states, and this is the lowest that a search found in this cell. The orbitals with a U have less symmetry than the starting structure, and the atoms were free to follow."]}, "run_times": {"relaxation_and_ground_state": ["The learned potential PET-OMat, first guess at the structure, which DFT may not use (18 atoms): 10 s on 4 vCPUs (AMD EPYC).", "r²SCAN+U single point, 10 runs (18 atoms): from 12 s (40 k-points, light settings) to 52 s (48 k-points, spin-polarised) on 4 vCPUs (AMD EPYC), summing to 4.8 min.", "r²SCAN+U single point, 18 runs (spin-polarised): from 12 s (36 atoms, 12 k-points, light settings) to 93 s (72 atoms, 36 k-points, light settings) on 16 vCPUs (AMD EPYC), summing to 10 min.", "r²SCAN+U search for the lowest filling of the orbitals, 3 runs (spin-polarised, light settings): from 51 s (36 atoms, 6 k-points) to 95 s (18 atoms, 10 k-points) on 4 vCPUs (AMD EPYC), summing to 3.9 min.", "r²SCAN+U relaxation, 4 runs (spin-polarised): from 30 s (18 atoms, 40 k-points, 7 steps) to 87 s (36 atoms, 20 k-points, 10 steps) on 16 vCPUs (AMD EPYC), summing to 3.9 min.", "r²SCAN+U relaxation (18 atoms, 40 k-points, 9 steps): 34 s on 4 vCPUs (AMD EPYC).", "r²SCAN+U single point with band energies, 3 runs (36 atoms, 72 k-points, spin-polarised): from 79 s (bands at 25 k-points) to 2.0 min (bands at 74 k-points) on 16 vCPUs (AMD EPYC), summing to 4.8 min.", "Together these used 5.6 vCPU-hours."]}}